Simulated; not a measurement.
{"formula": "Tl9GdTe6", "space_group": "I4/m", "property": "phonon spectrum", "method": {"name": "harmonic phonons by finite displacements in r²SCAN+rVV10", "program": "Our DFT code for the forces and phonopy 4.13 for the interpolation, with our own scripts for the force constants and sums", "known_error": "In our tests of r²SCAN, 11 of 136 crystals with a measured structure had an imaginary mode, and in 7 crystals whose lowest mode was at 20i to 73i cm⁻¹, VASP's lay within 9 cm⁻¹ of it."}, "notes": ["The force constants are from frozen waves at 4 distinct wavevectors, on a superlattice that is at least 17 Å across.", "The LO–TO splitting is from Born charges and ε∞ found by perturbation theory in our DFT code with PBEsol, on the crystal as relaxed in PBEsol, so the longitudinal modes and the highest frequency are less sure than the rest.", "The optical frequencies at Γ are without the shift of the longitudinal modes.", "The zone's boundary is listed only where a wave doubles the cell.", "The dispersion's lines are in the reciprocal axes of the conventional cell, and run from Γ up to the wave that doubles the primitive cell. A point with * is interpolated, which is least sure for the lowest branches, and can make a real mode imaginary. At ζ = 0 the longitudinal modes have their shift for that direction.", "A negative frequency is an imaginary one.", "Wavevectors q are in the reciprocal axes of the conventional cell.", "The vibrations are calculated without spin–orbit coupling, which can shift them with such heavy atoms.", "The remaining notes are on the crystal's structure and ground state.", "Without spin–orbit coupling, a narrow gap in r²SCAN+rVV10 of a compound of Sb, Te, Hg or Tl can be too wide as well as too narrow.", "With spin–orbit coupling a gap in r²SCAN+rVV10 is usually too narrow, so it needn't be nearer the real one than the gap without.", "r²SCAN+rVV10 can choose the wrong magnetic order, or give one to a crystal that really has none."], "caution": "Some of these results are doubtful; see the notes after them.", "structure": {"cell": {"a": 8.886, "c": 13.161}, "sites": [["Tl", "2a", 0, 0, 0], ["Tl", "16i", 0.1392, 0.3456, 0.1602], ["Gd", "2b", 0, 0, 0.5], ["Te", "4e", 0, 0, 0.264], ["Te", "8h", 0.1762, 0.6502, 0]], "relaxed_in": "r²SCAN+rVV10", "starting_structure": "a calculated one from the Materials Project"}, "values": {"has_imaginary_modes": true, "most_imaginary_frequency_cm-1": -10, "most_imaginary_at": "q = (0, 0, 1)", "highest_frequency_cm-1": 124, "optical_frequencies_at_gamma_cm-1": [20, 22, 24, 24, 25, 25, 28, 33, 36, 37, 39, 41, 41, 43, 43, 46, 47, 47, 48, 48, 51, 51, 52, 61, 62, 65, 65, 65, 67, 67, 69, 80, 81, 81, 84, 84, 86, 87, 90, 97, 101, 104, 104, 111, 113], "highest_longitudinal_frequency_at_gamma_cm-1": 123, "frequencies_at_zone_boundary_cm-1": {"q = (0, 0, 1)": [-10, 21, 21, 24, 24, 26, 30, 30, 32, 32, 34, 35, 37, 37, 38, 41, 43, 43, 46, 46, 48, 49, 49, 50, 51, 56, 56, 57, 60, 60, 66, 67, 69, 69, 78, 83, 83, 86, 86, 87, 88, 100, 102, 104, 104, 111, 113, 114], "q = (1/2, 1/2, 0)": [13, 19, 22, 22, 22, 24, 25, 26, 28, 29, 30, 34, 38, 41, 41, 42, 45, 45, 47, 47, 47, 48, 51, 52, 54, 54, 55, 58, 61, 62, 63, 64, 70, 71, 81, 82, 83, 85, 87, 87, 91, 95, 95, 99, 109, 113, 113, 115], "q = (1/2, 0, 1/2)": [19, 19, 20, 21, 23, 25, 26, 27, 29, 29, 33, 35, 38, 38, 41, 43, 44, 44, 46, 48, 49, 52, 52, 53, 54, 56, 57, 59, 60, 61, 63, 63, 66, 69, 79, 81, 82, 83, 85, 86, 91, 94, 97, 104, 108, 111, 112, 123]}, "dispersion_cm-1": {"(ζ, 0, 0)": {"ζ = 0": [0, 0, 0, 20, 22, 24, 24, 25, 25, 28, 33, 36, 37, 39, 41, 42, 43, 43, 46, 47, 48, 48, 48, 51, 52, 61, 62, 64, 65, 65, 65, 67, 69, 73, 80, 81, 81, 84, 86, 87, 90, 92, 97, 101, 104, 111, 113, 113], "ζ = 1/2*": [14, 18, 19, 21, 23, 25, 27, 27, 28, 33, 33, 36, 38, 38, 39, 41, 41, 45, 45, 47, 50, 50, 52, 53, 54, 55, 58, 60, 61, 63, 63, 67, 67, 68, 77, 82, 82, 84, 85, 87, 92, 96, 97, 104, 109, 113, 114, 117], "ζ = 1": [-10, 21, 21, 24, 24, 26, 30, 30, 32, 32, 34, 35, 37, 37, 38, 41, 43, 43, 46, 46, 48, 49, 49, 50, 51, 56, 56, 57, 60, 60, 66, 67, 69, 69, 78, 83, 83, 86, 86, 87, 88, 100, 102, 104, 104, 111, 113, 114]}, "(ζ, ζ, 0)": {"ζ = 0": [0, 0, 0, 20, 22, 24, 24, 25, 25, 28, 33, 36, 37, 39, 41, 42, 43, 43, 46, 47, 48, 48, 48, 51, 52, 61, 62, 64, 65, 65, 65, 67, 69, 73, 80, 81, 81, 84, 86, 87, 90, 92, 97, 101, 104, 111, 113, 113], "ζ = 1/4*": [15, 17, 18, 21, 23, 23, 25, 26, 28, 30, 33, 34, 35, 38, 38, 42, 44, 44, 45, 46, 49, 50, 51, 52, 55, 56, 56, 58, 63, 65, 66, 67, 70, 71, 81, 81, 83, 85, 87, 89, 91, 91, 96, 99, 110, 112, 113, 115], "ζ = 1/2": [13, 19, 22, 22, 22, 24, 25, 26, 28, 29, 30, 34, 38, 41, 41, 42, 45, 45, 47, 47, 47, 48, 51, 52, 54, 54, 55, 58, 61, 62, 63, 64, 70, 71, 81, 82, 83, 85, 87, 87, 91, 95, 95, 99, 109, 113, 113, 115]}, "(0, 0, ζ)": {"ζ = 0": [0, 0, 0, 20, 22, 24, 24, 25, 25, 28, 33, 37, 38, 39, 41, 41, 43, 43, 47, 47, 47, 48, 48, 51, 51, 52, 61, 62, 65, 65, 67, 67, 69, 72, 81, 81, 84, 84, 86, 87, 90, 93, 97, 101, 104, 104, 111, 123], "ζ = 1/2*": [14, 15, 15, 24, 24, 24, 26, 26, 26, 27, 36, 36, 37, 38, 38, 41, 43, 43, 46, 46, 47, 50, 50, 51, 54, 54, 58, 63, 63, 63, 65, 67, 69, 69, 81, 81, 81, 85, 85, 87, 87, 95, 101, 104, 104, 107, 109, 124], "ζ = 1": [-10, 21, 21, 24, 24, 26, 30, 30, 32, 32, 34, 35, 37, 37, 38, 41, 43, 43, 46, 46, 48, 49, 49, 50, 51, 56, 56, 57, 60, 60, 66, 67, 69, 69, 78, 83, 83, 86, 86, 87, 88, 100, 102, 104, 104, 111, 113, 114]}}, "density_of_states": {"bin_width_cm-1": 10, "percent_of_modes": [0, 5, 13, 11, 15, 13, 12, 2, 12, 5, 4, 5, 1], "percent_imaginary": "<0.1"}, "mean_frequency_cm-1": null, "zero_point_energy_meV_per_atom": null, "vibrational_entropy_J_per_K_mol_atoms": null, "isochoric_heat_capacity_J_per_K_mol_atoms": null}, "ground_state": {"method": "r²SCAN+rVV10", "program": "our DFT code", "energy_above_hull_meV_per_atom": 0, "magnetic_order": "ferromagnetic", "kind_of_order_is_decided_in_this_method": false}, "notes_on_the_results": {"notes": ["Those differ slightly, which adds to the error of any difference between the runs, and can by itself fail a check.", "There are imaginary modes at 1 of the 4 wavevectors that were calculated. The lowest calculated mode is 10i cm⁻¹ at the zone-boundary point q = (0, 0, 1). It has 84% of its kinetic energy on Tl. Tl moves furthest. So the crystal would probably distort at 0 K, unless zero-point motion prevents it. Heat can make such a structure stable, which harmonic phonons can't show.", "The sums over the modes don't count as values, since they need every mode to be real. With every imaginary mode taken as a real one of the same size, the sums over the zone give a mean frequency of 58 cm⁻¹, a zero-point energy of 10.8 meV per atom, and at 298 K an entropy of 60.1 and a heat capacity of 24.7 J/(K·mol of atoms).", "The forces are those of its calculated ferromagnetic order at 0 K.", "The remaining notes are on the crystal's structure and ground state.", "The magnetic order is undecided, since the lowest states are too close to rank with confidence. The spins lie 8.9 Å or more apart and hardly couple, so they would be paramagnetic at all but the lowest temperatures."]}, "run_times": {"this_property": ["Our DFT code, r²SCAN+rVV10 single point, 65 runs (spin-polarised): from 24 s (16 atoms, 128 k-points) to 4.6 min (32 atoms, 64 k-points) on 16 vCPUs, summing to 2.9 h.", "Our DFT code, PBEsol single point (16 atoms, 16 k-points, spin-polarised): 14 s on 4 vCPUs (AMD EPYC).", "Our DFT code, PBEsol single point (16 atoms, 128 k-points, spin-polarised): 10 s on 16 vCPUs (AMD EPYC).", "Our DFT code, PBEsol relaxation, 2 runs (16 atoms, spin-polarised): 13 s (75 k-points, 2 steps) and 25 s (4×4×4 k-mesh, 6 steps) on 16 vCPUs (AMD EPYC).", "Our DFT code, PBEsol single point with band energies, 3 runs (16 atoms, 75 k-points, spin-polarised): from 12 s (bands at 6 k-points) to 31 s (bands at 43 k-points) on 16 vCPUs (AMD EPYC), summing to 56 s.", "Our DFT code, PBEsol DFPT permittivity and Born charges with their ground state (16 atoms, 75 k-points, 144-point k-mesh for the field's response in a reduced basis, spin-polarised): 7.0 min on 32 vCPUs (AMD EPYC).", "Our DFT code, PBEsol DFPT permittivity and Born charges with their ground state (16 atoms, 300 k-points, further k-points of its own for the field's response, spin-polarised): 5.7 min on 16 vCPUs (Intel Xeon).", "phonopy, phonon spectrum and thermal properties from given force constants (16 atoms): 8 s on 4 vCPUs (Intel Xeon).", "phonopy, phonon density of states from given force constants (16 atoms): 3 s on 4 vCPUs (Intel Xeon).", "phonopy, phonon dispersion from given force constants (16 atoms): 2 s on 4 vCPUs (Intel Xeon).", "Together these used 52 vCPU-hours."]}}